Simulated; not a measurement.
{"formula": "Ba3CaTe2O9", "space_group": "P-3m1", "property": "band gap", "method": {"name": "HSE06, without phonons or spin–orbit coupling, but for the values that name the coupling", "program": "dft", "known_error": "In our tests HSE06 closed several narrow gaps, of up to 0.3 eV, and an optical one of 0.75 eV. A zero can also be false where the real crystal has a lower symmetry."}, "notes": ["The calculation keeps the crystal's symmetry, so it could miss a gap that needs orbitals or charges to order, or atoms to pair."], "caution": "The crystal's structure or ground state is in some doubt; see the notes after the results.", "values": {"band_gap_eV": 0.0, "band_gap_with_spin_orbit_eV": 0.0}, "structure": {"cell": {"a": 6.024, "c": 7.321}, "sites": [["Ba", "1a", 0, 0, 0], ["Ba", "2d", "1/3", "2/3", 0.3291], ["Ca", "1b", 0, 0, 0.5], ["Te", "2d", "1/3", "2/3", 0.8274], ["O", "3e", 0.5, 0, 0], ["O", "6i", 0.1793, 0.8207, 0.6778]], "relaxed_in": "r²SCAN", "starting_structure": "a calculated one from the Alexandria database"}, "ground_state": {"method": "r²SCAN", "program": "dft", "energy_above_hull_meV_per_atom": 96, "band_gap_eV": 0.0, "band_gap_with_spin_orbit_eV": 0.0, "magnetic_order": "none"}, "notes_on_the_results": {"notes": ["The valence and conduction bands overlap, by at least 0.19 eV.", "When HSE06 is made self-consistent with spin–orbit coupling, any gap is still under 0.05 eV.", "The remaining notes are on the crystal's structure and ground state.", "The ground state's bands, in r²SCAN, touch or overlap only slightly, and that functional can close a real gap."]}, "run_times": {"this_property": ["HSE06 single point with band energies (15 atoms, 100 k-points, bands at 4 k-points): 50 s on 16 vCPUs (AMD EPYC).", "HSE06+SOC single point with band energies (15 atoms, 100 k-points, bands at 2 k-points): 3.2 min on 32 vCPUs (AMD EPYC).", "Together these used 2.0 vCPU-hours."]}}